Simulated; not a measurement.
{"material": "HfO2 with Al on 6.25% of the cation sites and compensating vacancies on 1.56% of the O sites, as a (001) film at -3% biaxial strain", "wanted": "its permittivity, stiffness and piezoelectric constants", "series": ["Fluorite oxides with 2 Al on cation sites and 1 anion vacancy, in a cell of 32 formula units, as a (001) film at -3% strain: the host changes", "HfO2 with 2 Al on cation sites and 1 anion vacancy, in a cell of 32 formula units, as a (001) film: the strain changes", "HfO2 with 2 X on cation sites and 1 anion vacancy, in a cell of 32 formula units, as a (001) film at -3% strain: the element X changes"], "method": "Plane-wave PAW DFT in our DFT code, at 0 K, in a neutral periodic cell of 32 formula units, Hf30Al2O63, with a smooth cutoff centred at 570 eV (510 in HSE06). Structures were searched with the learned potential PET-MAD, and relaxed on the forces of r²SCAN+rVV10. The cations are in one fixed quasi-random arrangement. Vacancies and guest anions are on the lowest sites that a search of each stress-free phase found. The search for the tetragonal phase leans against forms in which Hf and Zr lose their eighth bond, so such a form can lie lower. The film is a bulk cell with no surfaces, whose plane is held at this strain from the same composition's stress-free polar phase (positive is tensile). It can stretch and shear out of that plane. The other phases are clamped to that plane, each in the lowest of the orientations that fit it best. One that wasn't found may last in an orientation that fits less well. Values in r²SCAN, PBEsol and LDA are each relaxed again in that functional, on its own lattice. Gaps are between the last filled and the first empty level on four k-points that include Γ, after a search for lower electronic states, and HSE06's are on the r²SCAN+rVV10 structures. Optical permittivities and Born charges are by perturbation theory, on k-points that our DFT code refines. The ions' harmonic response, the stiffness and the Berry phases are by finite differences on the k-point (¼, ¼, ¼).", "definitions": "Permittivities are relative and at fixed strain, stiffnesses are at fixed field, and piezoelectric constants are the proper ones. All are those of one domain, with no part from moving walls, hopping defects or a change of phase. Axes 1, 2 and 3 are x, y and z, which lie along or near each cell's a, b and c. In the polar phase a is the long axis, and c points along the polarisation as counted from the fluorite structure. The tetragonal phase has a cell like the fluorite's, and its fourfold axis is that of its largest shift, which is usually a. d33f is along the normal of the film, with the plane across it clamped. A mean is a third of the trace. Stiffnesses are the slopes of the stress in the strained state, and C13 is that of σ3. The effective polar frequency is that at which one vibration with all the Born charges' strength would give the ions' part of the permittivity. The shifts are means along axis 3, for a field or a strain along it, and linearity is tested only there. Coordinations are Hoppe's effective ones.", "known_errors": ["Mean errors of r²SCAN+rVV10 against measurements at room temperature, with marks that were set beforehand: monoclinic and polar fluorites' static permittivity, 17% on 4 values (mark 25%); bulk yttria-stabilised zirconia's static permittivity, 21% on 4 values (mark 20%) and 44% on 1 change with doping, which misses; doped tetragonal and cubic films' static permittivity, 41% on 6 values (mark 25%), which misses; yttria-stabilised zirconia's optical permittivity, 9% on 1 value (mark 10%).", "For HfO2 and its alloys alone, the sizes were off by these amounts: static permittivity −31 to +145% (8 values).", "For ZrO2 and its alloys alone, the sizes were off by these amounts: static permittivity −11 to +27% (6 values); optical permittivity +9% (1 value).", "Laboratories differ by up to about half on these permittivities. Stiffnesses, piezoelectric constants, strained films and uncompensated vacancies weren't checked against measurements.", "Against denser k-meshes, in one or two doped cells, the semilocal permittivities, stiffnesses and e33 moved by 0.2% at most, and the shears' e by under 2%, but the one k-point splits tetragonal HfO2's two equal principal values by up to 6%.", "In 16 polar cells VASP, along our DFT code's patterns of shifts, differed on average by 2.9% in the ions' part of ε33, 3.7% in e33 and 0.6% in C33.", "In 3 doped hafnias, the standard deviation between two or three quasi-random arrangements was 0 to 2% in the monoclinic phase's mean static permittivity, 1 to 5% in the polar one's, 18 to 39% in the tetragonal one's and 7 to 43% in e33.", "In 5 doped zirconias, the standard deviation between two or three quasi-random arrangements was 0 to 1% in the monoclinic phase's mean static permittivity, 1 to 10% in the polar one's, 2 to 7% in the tetragonal one's and 3 to 32% in e33."], "doubts": ["Some of these results are doubtful; see the notes after them."], "phases": {"polar orthorhombic (Pca2₁)": {"mean_static_permittivity": {"r²SCAN+rVV10": 21.0, "r²SCAN": 21.4, "PBEsol": 22.2, "LDA": 21.5}, "static_permittivity_normal_to_the_film": {"r²SCAN+rVV10": 24.9, "r²SCAN": 25.4, "PBEsol": 26.2, "LDA": 25.3}, "static_permittivity_11_22_33": {"r²SCAN+rVV10": [17.7, 20.4, 24.9], "r²SCAN": [18.2, 20.7, 25.4], "PBEsol": [18.7, 21.8, 26.2], "LDA": [17.9, 21.3, 25.3]}, "mean_optical_permittivity": {"r²SCAN+rVV10": 4.67, "r²SCAN": 4.65, "PBEsol": 5.07, "LDA": 5.09}, "e33_C_per_m2": {"r²SCAN+rVV10": -0.08, "r²SCAN": -0.03, "PBEsol": 0.05, "LDA": -0.1}, "e31_C_per_m2": {"r²SCAN+rVV10": -0.02, "r²SCAN": -0.3, "PBEsol": 0.18, "LDA": 0.34}, "e32_C_per_m2": {"r²SCAN+rVV10": -1.52, "r²SCAN": -1.5, "PBEsol": -1.5, "LDA": -1.42}, "e15_C_per_m2": {"r²SCAN+rVV10": 0.18, "r²SCAN": 0.09, "PBEsol": 0.21, "LDA": 0.26}, "e24_C_per_m2": {"r²SCAN+rVV10": 1.06, "r²SCAN": 1.03, "PBEsol": 1.1, "LDA": 1.16}, "d33f_pm_per_V": {"r²SCAN+rVV10": -0.2, "r²SCAN": -0.1, "PBEsol": 0.11, "LDA": -0.24}, "C11_C22_C33_GPa": {"r²SCAN+rVV10": [453, 427, 462], "r²SCAN": [438, 424, 455], "PBEsol": [429, 407, 441], "LDA": [463, 431, 468]}, "C23_C13_C12_GPa": {"r²SCAN+rVV10": [171, 139, 220], "r²SCAN": [168, 129, 212], "PBEsol": [166, 135, 214], "LDA": [176, 152, 230]}, "C44_C55_C66_GPa": {"r²SCAN+rVV10": [83, 88, 138], "r²SCAN": [79, 83, 133], "PBEsol": [76, 81, 131], "LDA": [81, 88, 140]}, "gap_eV": {"r²SCAN+rVV10": 4.39, "r²SCAN": 4.41, "PBEsol": 3.87, "LDA": 3.88, "HSE06": 5.54}, "lattice_constants_A": {"r²SCAN+rVV10": [5.066, 4.848, 5.129], "r²SCAN": [5.086, 4.86, 5.14], "PBEsol": [5.062, 4.848, 5.13], "LDA": [5.012, 4.81, 5.091]}, "what_explains_them_in_r²SCAN+rVV10": {"angles_deg": [90.5, 90.5, 90.0], "volume_per_cation_site_A3": 31.49, "density_g_per_cm3": 10.573, "by_element": {"Al": {"coordination": 5.4, "bond_A": 1.91, "bader_charge_e": 2.6, "mean_born_charge_e": 3.37, "shift_against_O_pm_per_MV_per_cm": 0.61, "shift_against_O_pm_per_percent_of_strain": -1.14}, "Hf": {"coordination": 6.7, "bond_A": 2.103, "bader_charge_e": 2.72, "mean_born_charge_e": 5.16, "shift_against_O_pm_per_MV_per_cm": 0.82, "shift_against_O_pm_per_percent_of_strain": -0.31}, "O": {"coordination": 3.4, "bond_A": 2.088, "bader_charge_e": -1.38, "mean_born_charge_e": -2.56}}, "mean_stress_in_the_plane_GPa": -15.1, "anions'_mean_polar_shift_A": 0.264, "vacancies'_and_guest_anions'_sites": [{"what": "anion vacancy", "bonded_sites": ["Al", "Hf", "Hf"], "nearest_dopant_A": 2.1}], "effective_polar_frequency_per_cm": 315, "ions'_part_of_the_permittivity_33": {"linear": 20.2, "between fields of ±1 MV/cm": 20.2}, "with_the_ions_clamped": {"e33_C_per_m2": 0.62, "C33_GPa": 494}, "ions'_part_of_e33_C_per_m2": {"linear": -0.7, "between strains of ±0.5%": -0.71}}}, "tetragonal (P4₂/nmc)": {"orientation": "It has its fourfold axis along the film's normal.", "mean_static_permittivity": {"r²SCAN+rVV10": 25.7, "r²SCAN": 26.6, "PBEsol": 27.5, "LDA": 25.7}, "static_permittivity_normal_to_the_film": {"r²SCAN+rVV10": 19.9, "r²SCAN": 20.5, "PBEsol": 21.5, "LDA": 20.3}, "static_permittivity's_principal_values": {"r²SCAN+rVV10": [19.2, 28.2, 29.7], "r²SCAN": [19.8, 28.9, 31.0], "PBEsol": [20.6, 30.5, 31.2], "LDA": [19.6, 27.8, 29.8]}, "mean_optical_permittivity": {"r²SCAN+rVV10": 4.63, "r²SCAN": 4.6, "PBEsol": 5.02, "LDA": 5.05}, "gap_eV": {"r²SCAN+rVV10": 4.68, "r²SCAN": 4.71, "PBEsol": 4.13, "LDA": 4.09, "HSE06": 5.84}, "lattice_constants_A": {"r²SCAN+rVV10": [5.066, 4.848, 5.234], "r²SCAN": [5.086, 4.86, 5.252], "PBEsol": [5.062, 4.848, 5.23], "LDA": [5.012, 4.81, 5.178]}, "share_of_Hf_and_Zr_with_eight_bonds_of_those_that_vacancies_allow": {"r²SCAN+rVV10": 0.42, "r²SCAN": 0.42, "PBEsol": 0.46, "LDA": 0.46}, "what_explains_them_in_r²SCAN+rVV10": {"angles_deg": [89.2, 89.3, 90.0], "volume_per_cation_site_A3": 32.14, "density_g_per_cm3": 10.362, "by_element": {"Al": {"coordination": 4.0, "bond_A": 1.775, "bader_charge_e": 2.58, "mean_born_charge_e": 3.08, "shift_against_O_pm_per_MV_per_cm": 0.36}, "Hf": {"coordination": 6.5, "bond_A": 2.109, "bader_charge_e": 2.72, "mean_born_charge_e": 5.17, "shift_against_O_pm_per_MV_per_cm": 0.59}, "O": {"coordination": 3.1, "bond_A": 2.082, "bader_charge_e": -1.38, "mean_born_charge_e": -2.56}}, "mean_stress_in_the_plane_GPa": -10.1, "anions'_mean_tetragonal_shift_along_a_b_c_A": [0.02, 0.02, 0.31], "vacancies'_and_guest_anions'_sites": [{"what": "anion vacancy", "bonded_sites": ["Al", "Hf", "Hf", "Hf"], "nearest_dopant_A": 2.1}], "effective_polar_frequency_per_cm": 273, "ions'_part_of_the_permittivity_33": {"linear": 15.4, "between fields of ±1 MV/cm": 15.3}}}, "monoclinic (P2₁/c)": {"orientation": "It has its long axis (when stress-free) along the film's normal and its twofold axis in the film's plane.", "mean_static_permittivity": {"r²SCAN+rVV10": 16.5, "r²SCAN": 16.9, "PBEsol": 17.4, "LDA": 16.7}, "static_permittivity_normal_to_the_film": {"r²SCAN+rVV10": 14.5, "r²SCAN": 14.8, "PBEsol": 15.2, "LDA": 14.5}, "static_permittivity's_principal_values": {"r²SCAN+rVV10": [13.9, 17.2, 18.5], "r²SCAN": [14.1, 17.8, 18.9], "PBEsol": [14.5, 18.1, 19.6], "LDA": [14.0, 17.3, 18.9]}, "mean_optical_permittivity": {"r²SCAN+rVV10": 4.54, "r²SCAN": 4.5, "PBEsol": 4.91, "LDA": 4.94}, "gap_eV": {"r²SCAN+rVV10": 4.3, "r²SCAN": 4.37, "PBEsol": 3.85, "LDA": 3.79, "HSE06": 5.46}, "lattice_constants_A": {"r²SCAN+rVV10": [5.066, 4.848, 5.37], "r²SCAN": [5.086, 4.86, 5.394], "PBEsol": [5.062, 4.848, 5.375], "LDA": [5.012, 4.81, 5.327]}, "what_explains_them_in_r²SCAN+rVV10": {"angles_deg": [97.4, 90.2, 90.0], "volume_per_cation_site_A3": 32.69, "density_g_per_cm3": 10.184, "by_element": {"Al": {"coordination": 5.3, "bond_A": 1.912, "bader_charge_e": 2.59, "mean_born_charge_e": 3.33, "shift_against_O_pm_per_MV_per_cm": 0.62}, "Hf": {"coordination": 6.5, "bond_A": 2.094, "bader_charge_e": 2.71, "mean_born_charge_e": 5.1, "shift_against_O_pm_per_MV_per_cm": 0.38}, "O": {"coordination": 3.3, "bond_A": 2.082, "bader_charge_e": -1.37, "mean_born_charge_e": -2.53}}, "mean_stress_in_the_plane_GPa": -13.0, "vacancies'_and_guest_anions'_sites": [{"what": "anion vacancy", "bonded_sites": ["Al", "Hf", "Hf"], "nearest_dopant_A": 2.0}], "effective_polar_frequency_per_cm": 362, "ions'_part_of_the_permittivity_33": {"linear": 10.1, "between fields of ±1 MV/cm": 10.1}}}}, "changes": {"from": "HfO2 with Al on 6.25% of the cation sites and compensating vacancies on 1.56% of the O sites, as a (001) film at 0% biaxial strain", "the polar phase's static permittivity normal to the film": {"r²SCAN+rVV10": -1.6, "r²SCAN": -0.5, "PBEsol": -1.3, "LDA": -0.3, "methods_agree_on_the_sign": "yes"}, "the polar phase's e33, in C/m²": {"r²SCAN+rVV10": 1.35, "r²SCAN": 1.16, "PBEsol": 1.47, "LDA": 1.15, "methods_agree_on_the_sign": "yes"}, "the polar phase's d33 with its plane clamped, in pm/V": {"r²SCAN+rVV10": 3.68, "r²SCAN": 2.92, "PBEsol": 4.23, "LDA": 2.84, "methods_agree_on_the_sign": "yes"}, "the monoclinic phase's static permittivity normal to the film, with its long axis (when stress-free) along the film's normal and its twofold axis in the film's plane": {"r²SCAN+rVV10": -0.1, "r²SCAN": -0.1, "PBEsol": -0.1, "LDA": -0.2, "methods_agree_on_the_sign": "too close to tell"}}, "r²SCAN+rVV10_structure_of_the_polar_phase": {"cell_A": [[10.132, 0.0, 0.0], [0.0, 9.697, 0.0], [-0.098, -0.085, 10.257]], "fractional_positions": {"Al": "0.0012 0.9887 0.9935; 0.7831 0.5061 0.7303", "Hf": "0.9830 0.9916 0.4983; 0.0166 0.7615 0.7504; 0.0131 0.7660 0.2398; 0.9766 0.4907 0.9931; 0.9853 0.4935 0.4987; 0.0027 0.2547 0.7516; 0.0168 0.2559 0.2490; 0.7699 0.9884 0.7566; 0.7560 0.9915 0.2549; 0.7393 0.7549 0.9915; 0.7331 0.7605 0.5004; 0.7684 0.4881 0.2532; 0.7305 0.2684 0.9851; 0.7354 0.2682 0.5130; 0.4889 0.9862 0.0038; 0.4836 0.9915 0.5040; 0.5204 0.7508 0.7505; 0.5170 0.7537 0.2493; 0.4761 0.4876 0.0049; 0.4844 0.4894 0.5067; 0.5121 0.2622 0.7525; 0.5215 0.2606 0.2577; 0.2684 0.9882 0.7545; 0.2678 0.9893 0.2504; 0.2334 0.7607 0.0005; 0.2329 0.7611 0.4990; 0.2603 0.4891 0.7514; 0.2648 0.4878 0.2519; 0.2249 0.2528 0.0003; 0.2325 0.2605 0.5031", "O": "0.8751 0.8511 0.8716; 0.8808 0.8568 0.6219; 0.8650 0.8522 0.3685; 0.8849 0.9036 0.1098; 0.9342 0.5888 0.8096; 0.8141 0.5903 0.5665; 0.9379 0.5896 0.3149; 0.8172 0.5926 0.0795; 0.8510 0.3718 0.8624; 0.8820 0.3657 0.6270; 0.8709 0.3515 0.3759; 0.8761 0.3397 0.1176; 0.9163 0.1040 0.8698; 0.8262 0.1016 0.5934; 0.9282 0.0899 0.3205; 0.6224 0.8922 0.8754; 0.6320 0.9018 0.6269; 0.6177 0.8977 0.3752; 0.6383 0.8824 0.1259; 0.6894 0.6467 0.8124; 0.5617 0.6683 0.5637; 0.6849 0.6595 0.3200; 0.5640 0.6598 0.0627; 0.6015 0.3830 0.8899; 0.6372 0.4083 0.6427; 0.6221 0.4002 0.3833; 0.6280 0.3950 0.1297; 0.6766 0.1562 0.8203; 0.5657 0.1686 0.5710; 0.6860 0.1619 0.3368; 0.6135 0.1337 0.0910; 0.3732 0.8493 0.8779; 0.3809 0.8513 0.6278; 0.3701 0.8515 0.3759; 0.3849 0.8520 0.1256; 0.4332 0.5826 0.8177; 0.3117 0.5863 0.5662; 0.4351 0.5829 0.3183; 0.3071 0.5852 0.0712; 0.3558 0.3513 0.8768; 0.3788 0.3541 0.6278; 0.3722 0.3492 0.3791; 0.3795 0.3447 0.1280; 0.4330 0.0903 0.8295; 0.3169 0.0892 0.5737; 0.4376 0.0867 0.3198; 0.3263 0.0902 0.0708; 0.1172 0.9054 0.8805; 0.1306 0.9020 0.6254; 0.1170 0.8995 0.3735; 0.1365 0.8951 0.1240; 0.1855 0.6662 0.8178; 0.0641 0.6674 0.5657; 0.1825 0.6660 0.3113; 0.0558 0.6683 0.0583; 0.1084 0.3923 0.8735; 0.1275 0.3972 0.6257; 0.1212 0.3983 0.3748; 0.1251 0.3952 0.1224; 0.1752 0.1591 0.8159; 0.0636 0.1635 0.5694; 0.1847 0.1611 0.3216; 0.0622 0.1441 0.0747"}}, "notes_on_the_results": {"doubts": ["In every method the tetragonal cell has distorted with the cell's own period, and only 42 to 46% of the Hf and Zr that could have eight bonds keep them. That can halve its permittivity."]}, "run_times": ["one phase's search with PET-MAD, and its r²SCAN+rVV10 relaxations in our DFT code, 6 runs (95 atoms): 929 to 3,244 s each on 4 vCPUs (AMD EPYC).", "one phase's r²SCAN+rVV10 relaxations in our DFT code as a clamped film, with starts and steps from PET-MAD, 3 runs (95 atoms): 154 to 355 s each on 8 vCPUs (AMD EPYC).", "r²SCAN+rVV10 relaxations and responses to fields and strains, for 3 phases, in our DFT code (95 atoms): 4,739 s on 16 vCPUs (Intel Xeon).", "the phases relaxed again in r²SCAN, in our DFT code, with steps from PET-MAD (95 atoms): 292 s on 8 vCPUs (AMD EPYC).", "r²SCAN relaxations and responses to fields and strains, for 3 phases, in our DFT code (95 atoms): 3,160 s on 16 vCPUs (Intel Xeon).", "the phases relaxed again in PBEsol, in our DFT code, with steps from PET-MAD (95 atoms): 155 s on 8 vCPUs (AMD EPYC).", "PBEsol relaxations and responses to fields and strains, for 3 phases, in our DFT code (95 atoms): 1,287 s on 16 vCPUs (AMD EPYC).", "the phases relaxed again in LDA, in our DFT code, with steps from PET-MAD (95 atoms): 125 s on 8 vCPUs (AMD EPYC).", "LDA relaxations and responses to fields and strains, for 3 phases, in our DFT code (95 atoms): 1,312 s on 16 vCPUs (AMD EPYC).", "HSE06 single points in our DFT code, with a search for lower electronic states (95 atoms): 30 s on one H100."]}